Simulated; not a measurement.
{"formula": "MgMnF4", "space_group": "Cm", "property": "magnetic ground state among collinear orders", "method": {"name": "r²SCAN+U (U = 1.7 eV on Mn)", "program": "dft", "known_error": "On oxides and halides with a U in our tests, it told rightly whether a magnet has a net moment or is an antiferromagnet in 158 of 184, missed measured ordered moments by 0.3 μB on average, and gave an order to 10 of 11 that really have none. Its competing phases and elements may have used any of our builds. Put on one zero, their energies agreed within 0.13 meV per atom in nine of ten, but about one magnetic run in fifty ended in another state."}, "notes": ["The moments are spins alone, and a site's is that within a sphere whose radius is about 0.4 of its atom's shortest bond.", "In our tests on five chlorides and bromides, the gap in r²SCAN with a U was up to 1.5 eV too narrow. We have tested no fluoride, whose gap may be several eV too narrow."], "caution": "Some of these results are doubtful; see the notes after them.", "values": {"magnetic_order": "antiferromagnetic", "kind_of_order_is_decided_in_this_method": true, "net_moment_μB_per_formula_unit": 0.0, "site_moments_μB": {"Mn": [4.19, -4.19]}, "list_of_orders": [{"order": "the ground state's order (spins opposed in all of the Mn–Mn pairs at 3.47 Å, all at 3.59 Å and all at 5.36 Å)", "energy_meV_per_magnetic_atom": -10.5}, {"order": "spins opposed in all of the Mn–Mn pairs at 3.47 Å, all at 3.59 Å and none at 5.36 Å", "energy_meV_per_magnetic_atom": -10.3}, {"order": "spins opposed in all of the Mn–Mn pairs at 3.47 Å, none at 3.59 Å and all at 5.36 Å", "energy_meV_per_magnetic_atom": -5.5}, {"order": "spins opposed in all of the Mn–Mn pairs at 3.47 Å, none at 3.59 Å and none at 5.36 Å", "energy_meV_per_magnetic_atom": -5.3}, {"order": "parallel spins", "energy_meV_per_magnetic_atom": 0}]}, "structure": {"cell": {"a": 7.172, "b": 7.113, "c": 6.311, "beta": 121.95}, "sites": [["Mg", "2a", 0, 0, 0], ["Mg", "2a", 0.4398, 0, 0.8794], ["Mn", "4b", 0.4488, 0.2564, 0.4374], ["F", "2a", 0.1128, 0, 0.6183], ["F", "2a", 0.3246, 0, 0.1032], ["F", "2a", 0.5216, 0, 0.6157], ["F", "2a", 0.7682, 0, 0.1088], ["F", "4b", 0.1177, 0.2075, 0.2585], ["F", "4b", 0.3971, 0.2806, 0.7723]], "relaxed_in": "r²SCAN+U (U = 1.7 eV on Mn)", "starting_structure": "a calculated one from the Alexandria database"}, "ground_state": {"method": "r²SCAN+U", "program": "dft", "energy_above_hull_meV_per_atom": 58}, "notes_on_the_results": {"notes": ["By their coarse meshes of k-points, the list's energies can be several meV off.", "Another structure of this formula, one from Alexandria in space group P2_1/c, lies 51 meV per atom below the crystal.", "Spins are opposed in all of the Mn–Mn pairs at 3.47 Å and in all at 3.59 Å. The spins form alternating (110) layers, 2.4 Å apart.", "This is the lowest state found from nine collinear starts. The list's distances and energies, per Mn, are from rougher runs with fewer k-points, on the structure relaxed from parallel spins. With the two compared states relaxed and with the full k-points, this state lies 10.8 meV per Mn below parallel spins. The list leaves out further states, from −5.3 up."]}}